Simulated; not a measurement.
{"formula": "CaBiO3", "space_group": "P2_1/c", "property": "surface energy and band edges", "of": {"face": "(1 0 -1)", "termination": "O, with O at 0.14 Å and O at 0.39 Å beneath it as cut"}, "method": {"name": "r²SCAN on a slab, with HSE06 for the band edges that are marked so", "program": "dft", "known_error": "In our tests on ten faces, ionisation energies were on average 0.4 eV off in HSE06 and 0.8 in r²SCAN, and up to 1.1 and 1.7 too low (MgO), and seven faces' affinities 0.3 and 0.4 eV off on average, and up to 0.9 and 1.2; the surface energy is untested."}, "notes": ["The cut breaks 12.0 Ca–O (2.33 to 2.79 Å) and 8.0 Bi–O (2.10 to 2.34 Å) bonds per nm², for the two new faces together.", "The slab is bare and stoichiometric. A learned potential (PET-OMat) chose its cut and starting positions, from which r²SCAN relaxed it, with its middle held. A reconstruction may have been missed.", "The remaining notes are on the crystal's structure and ground state.", "With spin–orbit coupling a gap in r²SCAN is usually too narrow, so it needn't be nearer the real one than the gap without."], "caution": "Some of these results are doubtful; see the notes after them.", "structure": {"cell": {"a": 5.744, "b": 6.015, "c": 10.08, "beta": 124.4}, "sites": [["Ca", "4e", 0.2279, 0.0565, 0.7443], ["Bi", "2a", 0, 0, 0], ["Bi", "2d", 0.5, 0, 0.5], ["O", "4e", 0.1396, 0.1805, 0.4396], ["O", "4e", 0.2457, 0.7087, 0.4212], ["O", "4e", 0.397, 0.0693, 0.265]], "relaxed_in": "r²SCAN", "starting_structure": "a calculated one from the Materials Project", "slab": {"atoms": 60, "thickness_A": 17.2, "surface_cell": {"a": 6.01, "b": 8.32, "gamma": 90.0}}}, "values": {"surface_energy_J_per_m2": 0.82, "ionisation_energy_eV": 4.99, "electron_affinity_eV": 3.96, "ionisation_energy_hse06_eV": 5.32, "electron_affinity_hse06_eV": 3.73, "gap_at_face_eV": 1.03, "tensile_surface_stress_averaged_over_directions_N_per_m": 0.7, "outer_atoms_move_out_from_slab_middle_A": {"O": -0.41}}, "ground_state": {"method": "r²SCAN", "program": "dft", "energy_above_hull_meV_per_atom": 20, "magnetic_order": "none"}, "notes_on_the_results": {"notes": ["Relaxing moves O atoms by up to 1.1 Å, so the values are of a face that has rearranged, and may no longer end as it was cut.", "The surface stress isn't converged with thickness: a thinner slab gives 0.4 N/m.", "The values leave out spin–orbit coupling, which takes the crystal's gap from 1.03 to 0.93 eV, and can move both band edges.", "The remaining notes are on the crystal's structure and ground state.", "The crystal lies 20 meV per atom above another structure of this formula, one from OQMD in space group R3.", "At its size, the gap in r²SCAN is typically 20 to 40% too narrow, by our tests, and can be under half the real one."]}, "run_times": {"this_property": ["The learned potential PET-OMat, first guess at the structure, which DFT may not use (20 atoms): 12 s on 4 vCPUs (AMD EPYC).", "The learned potential PET-OMat, screening and relaxations of candidate slabs, 4 runs (at most 128 atoms): from 1.8 min (1 face) to 13 min (15 faces) on 16 vCPUs, summing to 21 min.", "r²SCAN relaxation in a fixed cell, 8 runs (cell with vacuum): from 24 s (40 atoms, 6 k-points, 9 steps) to 93 s (60 atoms, 12 k-points, 12 steps) on 16 vCPUs (AMD EPYC), summing to 6.7 min.", "r²SCAN single point, 12 runs: from 8 s (20 atoms, 120 k-points) to 58 s (60 atoms, 20 k-points, cell with vacuum) on 16 vCPUs (AMD EPYC), summing to 5.9 min.", "r²SCAN single point, 5 runs: from 13 s (20 atoms, 48 k-points) to 42 s (40 atoms, 6 k-points, cell with vacuum) on 4 vCPUs (AMD EPYC), summing to 2.1 min.", "r²SCAN single point with band energies, 4 runs (60 atoms, cell with vacuum): from 60 s (12 k-points, bands at 16 k-points) to 1.8 min (25 k-points, bands at 29 k-points) on 16 vCPUs (AMD EPYC), summing to 5.3 min.", "r²SCAN single point with band energies, 2 runs (20 atoms, bands at 1 k-point): 10 s (24 k-points) and 13 s (60 k-points) on 4 vCPUs (AMD EPYC).", "HSE06 single point with band energies (20 atoms, 60 k-points, bands at 7 k-points): 44 s on 16 vCPUs (AMD EPYC).", "HSE06 single point, 3 runs (40 atoms, cell with vacuum): from 43 s (4 k-points) to 1.9 min (6 k-points) on 16 vCPUs (AMD EPYC), summing to 4.2 min.", "Together these used 12 vCPU-hours.", "These runs were for 4 cuts of its faces together."]}}